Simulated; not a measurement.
{"formula": "Ca2Pd4Sn3", "space_group": "Cmce", "property": "Mössbauer parameters", "of": {"nucleus": "119Sn"}, "method": {"name": "r²SCAN", "program": "dft", "known_error": "In our tests its isomer shifts missed 27 measured ones by 0.12 mm/s on average, and its splittings were typically a quarter off, and too large for tin(II)."}, "notes": ["The parameters are for atoms at rest. Velocities are for the γ ray of 23.87 keV. The splitting has the sign of eQVzz, for the excited level's tabulated quadrupole moment Q of −132 mb (Stone, IAEA, INDC(NDS)-0833, 2021). A site's number counts its element's sites in the structure's order.", "The isomer shift is against CaSnO₃ or SnO₂, from the density at the nucleus by a straight line that is fitted to the measured shifts of 27 sites. How well it ranks similar crystals hasn't been tested.", "Spin–orbit coupling is left out, which can move the gradients at and beside Sn. In our tests it moved some heavy elements' by next to nothing, and Bi's in Bi₂Se₃ by over half."], "values": {"sites": {"Sn1": {"isomer_shift_mm_per_s": 1.55, "quadrupole_splitting_mm_per_s": -0.69, "Vzz_1e21_V_per_m2": 8.03, "asymmetry": 0.51, "Vzz_axis": "at 85° to its shortest bond (to Pd)"}, "Sn2": {"isomer_shift_mm_per_s": 1.91, "quadrupole_splitting_mm_per_s": 1.06, "Vzz_1e21_V_per_m2": -11.9, "asymmetry": 0.67, "Vzz_axis": "along b (towards a neighbouring Pd)"}}, "mean_isomer_shift_mm_per_s": 1.79}, "structure": {"cell": {"a": 6.13, "b": 16.363, "c": 7.443}, "sites": [["Ca", "8f", 0, 0.0992, 0.4115], ["Pd", "8e", 0.25, 0.4276, 0.25], ["Pd", "8f", 0, 0.1691, 0.0163], ["Sn", "4a", 0, 0, 0], ["Sn", "8e", 0.25, 0.2608, 0.25]], "relaxed_in": "r²SCAN", "starting_structure": "a calculated one from the Open Quantum Materials Database"}, "ground_state": {"method": "r²SCAN", "program": "dft", "energy_above_hull_meV_per_atom": 12, "magnetic_order": "none"}, "notes_on_the_results": {"notes": ["By Löwdin's projections, Sn1's valence shell holds 1.35 s and 3.10 p electrons, of which the p orbital along the axis of Vzz holds 1.00 electrons, and the two across it 1.05 each on average; Sn2's valence shell holds 1.42 s and 2.80 p electrons, of which the p orbital along the axis of Vzz holds 1.06 electrons, and the two across it 0.87 each on average. These counts move charge from anions to cations, so they compare only between sites with like neighbours, and to about 0.03 electron. In our tests an imbalance of under 0.2 electron followed the gradient poorly. In a few test crystals an s electron was worth about +3.6 mm/s of shift, and a p electron −0.4."]}, "run_times": {"this_property": ["r²SCAN single point with electric field gradients, 2 runs (18 atoms): 14 s (240 k-points) and 34 s (576 k-points) on 16 vCPUs (AMD EPYC).", "r²SCAN single point (18 atoms, 240 k-points): 26 s on 16 vCPUs (AMD EPYC).", "Together these used 20 vCPU-minutes."]}}